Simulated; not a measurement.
{"material": "amorphous SiO₂/largely crystalline HfO₂ with an oxide layer of 75% Ba and 25% B", "family": "dipole layers between amorphous silica and largely crystalline hafnia", "design": {"dopant": "B", "codopant": "Ba", "share": 75}, "added_cations_1e14_per_cm2": {"B": 1.81, "Ba": 5.44}, "method": "Learned potentials made this structure. NEP89 quenched the two films, and PET-MAD relaxed them, and then, with every mass set to 25 u, melted the middle of the stack at 5000 K, held it at 3200 K for 4.5 ps, cooled it to 1400 K in 9 ps and then to 100 K, and relaxed it. r²SCAN at 500 eV (PAW, Γ point, dipole correction) then relaxed it for up to 12 steps, towards 0.12 eV/Å. Atoms tagged 0 stayed where the potentials put them, and those tagged 2 moved as one body. The undoped stacks' and crystalline oxides' values were calculated beforehand in the DFT code, with the same PAW files. A threshold shift is the vacuum step of a blank, which is the same stack with a layer of HfO₂, less this stack's.", "check_against_measurements": "This method missed its check: for six elements, differences between mean shifts were 0.32 V off, where 0.25 was allowed and predicting no change gives 0.44. That supports a large change's direction, and not its size. The other quantities are unchecked. No measured shift was compared for B. No measured shift was compared for Ba.", "limits": "There is no silicon channel, gate metal or fixed charge, and the layer was put at the interface by hand. The potentials have no explicit long-range electrostatics. PET-MAD's energies favour large dipoles more than r²SCAN's do, so it probably exaggerates differences between layers. The slab's free faces can set its gap. The melt's height is fixed by an assumed volume for each oxide, which the added thickness mostly repeats.", "note": "This is one small glass. Its step scatters from glass to glass by 0.6 to 1.2 V, depending on the layer, so only the mean of many is a prediction. A state's shares are as the DFT code divides it among the atoms, and another division would give other shares.", "zero_of_the_shifts": "The blank only adds HfO₂ to HfO₂, which should shift nothing, yet its vacuum step lies 0.26 ± 0.05 V from that of the stack with no layer, for an unknown cause. So the zero of these shifts is unsure by about that much, and those from the blank were mostly more negative than the measured ones.", "threshold_shift_of_all_cells_V": {"mean": -1.201, "standard_error": 0.093, "cells": 127, "mean_from_the_stack_with_no_layer": -0.94}, "r2SCAN": {"vacuum_step_hafnia_less_silica_eV": -0.497, "slab_gap_eV": 4.277, "highest_filled_state_shares": {"O": 0.94, "Si": 0.01, "Hf": 0.0, "Ba": 0.02, "B": 0.04}, "lowest_empty_state_shares": {"O": 0.41, "Si": 0.0, "Hf": 0.59, "Ba": 0.0, "B": 0.0}, "threshold_shift_V": -0.237, "largest_force_left_eV_per_angstrom": 0.093, "dopants": {"B": {"effective_coordination_number": 2.89, "oxygen_bond_angstrom": 1.371, "share_of_its_oxygens_on_Si": 0.33, "share_of_its_oxygens_on_Hf": 0.33}, "Ba": {"effective_coordination_number": 5.5, "oxygen_bond_angstrom": 2.732, "share_of_its_oxygens_on_Si": 0.75, "share_of_its_oxygens_on_Hf": 0.33}}, "Si_O_Si_bridges": 40, "oxygens_on_one_Si": 16, "O_O_bonds": 0}, "structure_from_the_learned_potentials": {"cell_angstrom": [10.5, 10.5, 29.0], "elements": "O O Si O O O O O O O Si O O O Si Si O O Si Si O O Si Si O O Si O Si Si O Si Si Si Si Si O Si Si O Si O Si O O O O O Si O O O O O O Si O O O O O O O Si O O Si O O O O O O Hf Hf Hf O O O Hf O O O O O Hf O O O Hf Hf Hf O O O Hf O O O O O Hf O O O O O O O Hf O O O O Hf O Hf O O Hf Hf O O O Hf O O O O O Hf O Hf Hf Hf Hf O Hf O O O Hf O Hf Ba B Ba O O O Ba O Ba O O Ba O O O B Ba", "tags": "10100010110100101111011010000011100011111111101011110000100000100001011122112221211122111112122221211212212122121111121221112222222111121112222111111111111111111", "positions_angstrom": [[8.284, 8.869, 9.85], [10.096, 2.97, 5.959], [0.623, 10.219, 11.407], [10.276, 7.886, 8.082], [8.275, 9.634, 7.439], [0.673, 5.413, 7.201], [8.254, 4.495, 10.38], [6.567, 9.819, 5.294], [1.123, 6.292, 9.654], [8.473, 1.87, 9.941], [7.968, 6.648, 6.308], [1.785, 10.037, 12.523], [10.433, 0.871, 7.504], [6.603, 4.826, 8.3], [6.624, 6.639, 11.964], [10.237, 1.318, 5.949], [1.403, 5.046, 18.056], [9.442, 3.097, 13.428], [7.613, 2.019, 16.367], [2.354, 5.583, 10.437], [8.426, 7.992, 5.452], [3.18, 2.457, 11.037], [1.899, 5.389, 16.534], [3.906, 7.888, 7.858], [3.321, 6.803, 10.91], [9.047, 0.356, 5.325], [1.273, 0.52, 8.335], [5.052, 3.951, 6.479], [8.095, 9.594, 5.826], [8.754, 8.41, 8.391], [6.562, 5.652, 13.218], [4.269, 8.107, 10.873], [3.054, 2.844, 9.469], [2.573, 0.771, 5.795], [4.541, 2.48, 6.93], [5.128, 10.182, 5.959], [3.764, 9.391, 13.778], [10.492, 2.584, 12.336], [8.459, 8.922, 11.502], [8.072, 7.415, 12.083], [6.692, 4.565, 9.904], [5.463, 7.815, 11.966], [2.808, 3.376, 12.367], [2.922, 4.465, 9.388], [2.159, 4.824, 11.851], [2.347, 10.496, 7.23], [7.492, 10.019, 12.115], [4.578, 6.407, 7.709], [9.213, 3.262, 9.883], [6.24, 5.996, 10.541], [5.928, 3.311, 10.506], [10.494, 3.385, 10.913], [7.896, 7.128, 7.877], [5.435, 1.147, 6.641], [3.135, 2.264, 6.133], [9.962, 4.317, 6.922], [8.692, 0.786, 16.474], [4.354, 2.448, 8.536], [2.32, 7.533, 7.62], [6.473, 6.124, 5.951], [8.878, 5.3, 6.198], [1.109, 0.936, 5.114], [4.463, 8.446, 9.289], [0.96, 6.769, 8.095], [9.624, 3.639, 8.368], [4.681, 8.892, 6.845], [5.628, 5.337, 7.102], [1.845, 1.99, 8.822], [3.78, 10.468, 5.035], [10.078, 8.999, 11.674], [4.038, 3.631, 13.311], [1.019, 10.226, 9.761], [5.696, 5.672, 21.954], [6.951, 2.17, 23.535], [8.543, 3.878, 18.47], [5.89, 2.197, 19.796], [8.419, 5.674, 22.141], [5.697, 2.17, 21.953], [5.659, 0.421, 23.91], [3.277, 7.622, 18.361], [5.657, 7.427, 23.91], [9.81, 0.384, 20.242], [4.535, 9.286, 18.278], [9.749, 2.226, 18.406], [0.404, 3.922, 23.902], [9.535, 7.422, 22.428], [2.028, 9.348, 18.232], [9.819, 7.415, 20.273], [7.003, 4.007, 19.728], [3.216, 0.435, 18.766], [8.552, 0.33, 18.543], [6.953, 9.169, 23.535], [8.374, 3.51, 16.358], [3.171, 2.173, 22.15], [5.699, 9.167, 21.952], [9.534, 3.922, 22.427], [0.405, 0.422, 23.903], [7.073, 0.502, 20.012], [8.421, 9.171, 22.142], [4.565, 3.894, 20.282], [3.703, 9.519, 11.377], [4.283, 7.425, 22.44], [9.773, 9.131, 18.338], [8.1, 7.42, 23.958], [2.846, 3.922, 23.962], [4.53, 7.525, 20.229], [5.658, 3.924, 23.91], [1.828, 3.861, 20.117], [8.098, 3.922, 23.954], [1.696, 9.171, 23.535], [9.757, 3.91, 20.276], [0.404, 7.422, 23.903], [1.952, 2.022, 18.187], [5.706, 7.108, 15.967], [5.718, 5.753, 19.775], [1.83, 0.42, 20.212], [0.672, 2.157, 19.865], [0.447, 5.666, 21.946], [0.799, 5.15, 15.408], [1.697, 5.67, 23.534], [6.952, 5.672, 23.535], [1.784, 7.286, 19.693], [4.556, 0.422, 20.318], [7.26, 9.228, 18.236], [9.534, 0.423, 22.429], [3.169, 9.175, 22.15], [2.845, 0.423, 23.965], [3.169, 5.674, 22.148], [0.444, 2.17, 21.948], [8.1, 0.421, 23.957], [4.285, 0.423, 22.441], [7.149, 2.064, 18.0], [8.45, 7.509, 18.547], [0.673, 9.134, 19.8], [5.933, 9.2, 19.813], [4.285, 3.925, 22.438], [6.776, 6.054, 17.924], [3.191, 3.809, 18.562], [3.039, 4.211, 16.46], [0.446, 9.167, 21.948], [8.417, 2.171, 22.141], [1.698, 2.172, 23.534], [2.843, 7.422, 23.963], [0.516, 5.609, 19.823], [6.634, 2.994, 12.98], [6.774, 6.784, 16.692], [0.518, 2.435, 15.736], [2.556, 6.884, 16.577], [7.056, 7.412, 20.038], [8.07, 7.232, 16.421], [4.066, 6.072, 14.306], [4.455, 2.135, 18.377], [6.177, 9.574, 14.693], [6.528, 1.707, 15.258], [1.491, 2.679, 13.065], [6.41, 0.741, 9.811], [4.118, 5.69, 18.524], [9.447, 5.673, 18.413], [10.341, 1.028, 11.908], [3.111, 9.654, 12.662], [9.089, 5.76, 14.424]]}, "structure_after_r2SCAN": {"cell_angstrom": [10.5, 10.5, 29.0], "elements": "O O Si O O O O O O O Si O O O Si Si O O Si Si O O Si Si O O Si O Si Si O Si Si Si Si Si O Si Si O Si O Si O O O O O Si O O O O O O Si O O O O O O O Si O O Si O O O O O O Hf Hf Hf O O O Hf O O O O O Hf O O O Hf Hf Hf O O O Hf O O O O O Hf O O O O O O O Hf O O O O Hf O Hf O O Hf Hf O O O Hf O O O O O Hf O Hf Hf Hf Hf O Hf O O O Hf O Hf Ba B Ba O O O Ba O Ba O O Ba O O O B Ba", "tags": "10100010110100101111011010000011100011111111101011110000100000100001011122112221211122111112122221211212212122121111121221112222222111121112222111111111111111111", "positions_angstrom": [[8.251, 8.882, 9.83], [10.096, 2.97, 5.959], [0.591, 10.211, 11.365], [10.276, 7.886, 8.082], [8.275, 9.634, 7.439], [0.673, 5.413, 7.201], [8.224, 4.544, 10.378], [6.567, 9.819, 5.294], [1.102, 6.293, 9.653], [8.406, 1.93, 9.946], [7.968, 6.648, 6.308], [1.726, 10.02, 12.497], [10.433, 0.871, 7.504], [6.603, 4.826, 8.3], [6.558, 6.694, 11.914], [10.237, 1.318, 5.949], [1.221, 5.134, 17.744], [9.366, 3.083, 13.312], [7.411, 2.156, 16.129], [2.34, 5.585, 10.421], [8.426, 7.992, 5.452], [3.153, 2.448, 11.013], [1.758, 5.493, 16.246], [3.906, 7.888, 7.858], [3.284, 6.828, 10.897], [9.047, 0.356, 5.325], [1.273, 0.52, 8.335], [5.052, 3.951, 6.479], [8.095, 9.594, 5.826], [8.754, 8.41, 8.391], [6.469, 5.667, 13.125], [4.211, 8.15, 10.856], [3.046, 2.85, 9.454], [2.573, 0.771, 5.795], [4.541, 2.48, 6.93], [5.128, 10.182, 5.959], [3.742, 9.57, 13.757], [10.452, 2.583, 12.256], [8.416, 8.956, 11.478], [8.009, 7.455, 12.051], [6.66, 4.617, 9.9], [5.407, 7.869, 11.939], [2.769, 3.358, 12.341], [2.909, 4.473, 9.366], [2.147, 4.821, 11.826], [2.347, 10.496, 7.23], [7.454, 10.068, 12.06], [4.578, 6.407, 7.709], [9.171, 3.306, 9.873], [6.212, 6.075, 10.473], [5.863, 3.379, 10.476], [10.48, 3.412, 10.855], [7.896, 7.128, 7.877], [5.435, 1.147, 6.641], [3.135, 2.264, 6.133], [9.962, 4.317, 6.922], [8.478, 0.911, 16.202], [4.354, 2.448, 8.536], [2.32, 7.533, 7.62], [6.473, 6.124, 5.951], [8.878, 5.3, 6.198], [1.109, 0.936, 5.114], [4.442, 8.471, 9.279], [0.96, 6.769, 8.095], [9.624, 3.639, 8.368], [4.681, 8.892, 6.845], [5.628, 5.337, 7.102], [1.84, 1.993, 8.807], [3.78, 10.468, 5.035], [10.033, 9.005, 11.642], [3.997, 3.604, 13.278], [1.016, 10.196, 9.732], [5.505, 5.81, 21.638], [6.76, 2.308, 23.219], [8.342, 4.045, 18.192], [5.704, 2.328, 19.503], [8.228, 5.812, 21.824], [5.506, 2.309, 21.637], [5.468, 0.559, 23.594], [3.113, 7.759, 18.046], [5.466, 7.565, 23.593], [9.634, 0.522, 19.93], [4.367, 9.427, 17.948], [9.565, 2.377, 18.106], [0.213, 4.061, 23.586], [9.344, 7.561, 22.112], [1.855, 9.472, 17.929], [9.634, 7.557, 19.955], [6.822, 4.135, 19.476], [3.036, 0.569, 18.454], [8.369, 0.466, 18.267], [6.762, 9.307, 23.219], [8.166, 3.638, 16.066], [2.98, 2.311, 21.833], [5.508, 9.306, 21.636], [9.342, 4.06, 22.111], [0.214, 0.56, 23.586], [6.89, 0.626, 19.718], [8.23, 9.31, 21.825], [4.378, 4.021, 19.971], [3.646, 9.564, 11.343], [4.092, 7.563, 22.124], [9.598, 9.271, 18.023], [7.909, 7.559, 23.642], [2.654, 4.061, 23.646], [4.344, 7.676, 19.911], [5.466, 4.063, 23.594], [1.648, 4.006, 19.824], [7.907, 4.061, 23.638], [1.505, 9.309, 23.219], [9.566, 4.058, 19.958], [0.212, 7.56, 23.586], [1.779, 2.164, 17.896], [5.486, 7.182, 15.796], [5.542, 5.872, 19.477], [1.65, 0.553, 19.897], [0.492, 2.302, 19.559], [0.256, 5.805, 21.63], [0.704, 5.21, 15.094], [1.506, 5.808, 23.218], [6.761, 5.811, 23.219], [1.599, 7.412, 19.362], [4.37, 0.548, 20.003], [7.08, 9.364, 17.919], [9.343, 0.561, 22.113], [2.978, 9.313, 21.833], [2.653, 0.561, 23.648], [2.978, 5.812, 21.832], [0.252, 2.308, 21.631], [7.909, 0.559, 23.641], [4.094, 0.561, 22.124], [6.982, 2.219, 17.754], [8.282, 7.646, 18.247], [0.498, 9.266, 19.486], [5.743, 9.334, 19.5], [4.094, 4.063, 22.122], [6.657, 6.072, 17.643], [3.028, 3.935, 18.267], [2.936, 4.353, 16.198], [0.255, 9.306, 21.631], [8.226, 2.31, 21.825], [1.507, 2.31, 23.218], [2.652, 7.561, 23.646], [0.35, 5.742, 19.506], [6.573, 3.002, 12.888], [6.598, 6.844, 16.439], [0.36, 2.49, 15.583], [2.381, 7.001, 16.29], [6.869, 7.54, 19.711], [7.863, 7.355, 16.134], [3.948, 6.091, 14.11], [4.288, 2.26, 18.072], [6.14, 9.63, 14.746], [6.273, 1.801, 15.1], [1.436, 2.667, 13.001], [6.381, 0.747, 9.79], [3.951, 5.829, 18.241], [9.296, 5.819, 18.084], [10.312, 1.037, 11.801], [3.076, 9.733, 12.64], [8.975, 5.783, 14.235]]}, "run_times": ["melt and quench of 2 cells with the learned potential PET-MAD, 64 runs (161 atoms): 2,412 to 5,776 s each on 4 vCPUs (AMD EPYC, Intel Xeon).", "r²SCAN relaxation, 127 runs (161 atoms): 145 to 1,361 s each on 16 vCPUs (AMD EPYC, Intel Xeon).", "HSE06 single point, 4 runs (161 atoms): 415 to 1,049 s each on 16 vCPUs (AMD EPYC, Intel Xeon)."]}